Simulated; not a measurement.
{"formula": "Cu2HgGeSeS3", "space_group": "Cm", "property": "effective masses", "method": {"name": "r²SCAN without spin–orbit coupling or phonons, as the bare bands' conductivity masses, averaged over each edge's carriers at 300 K", "program": "The DFT code and BoltzTraP2 26.3.1"}, "notes": ["A carrier's mass is the harmonic mean over directions.", "The distance to the next band is the least at one k-point, among the states within 0.1 eV of the edge.", "A density-of-states mass gives the effective density of states at 300 K, and can lie under the conductivity mass where a band isn't parabolic.", "Coordinates of k are in the reciprocal axes of the conventional cell.", "The remaining notes are on the crystal's structure and ground state.", "The ground state's two gaps alone don't show whether spin–orbit coupling has inverted the bands.", "r²SCAN puts Cu's and Ag's filled d levels too high, so such a compound's gap is typically 0.6 to 1.1 eV too narrow, and can close."], "caution": "Some of these results are doubtful; see the notes after them.", "structure": {"cell": {"a": 7.894, "b": 7.878, "c": 6.595, "beta": 126.22}, "sites": [["Cu", "4b", 0, 0.2351, 0], ["Hg", "2a", 0.4913, 0, 0.4837], ["Ge", "2a", 0.9817, 0, 0.4805], ["Se", "2a", 0.355, 0, 0.7648], ["S", "2a", 0.894, 0, 0.7505], ["S", "4b", 0.3546, 0.2751, 0.2156]], "relaxed_in": "r²SCAN", "starting_structure": "a calculated one from the Open Quantum Materials Database"}, "values": {"electron_mass_mₑ": 0.089, "electron_masses_by_direction_mₑ": {"at 23° from the normal to the ab plane": 0.079, "at 23° from a": 0.093, "along b": 0.099}, "electron_density_of_states_mass_mₑ": 0.077, "effective_density_of_conduction_states_at_300_K_per_cm3": 5.4e+17, "conduction_bottom_at": "Γ", "distance_to_the_next_conduction_band_eV": 1.98, "hole_mass_mₑ": 0.83, "hole_masses_by_direction_mₑ": {"at 6° from the normal to the bc plane": 0.55, "along b": 0.87, "at 6° from c": 1.5}, "hole_density_of_states_mass_mₑ": 1.6, "effective_density_of_valence_states_at_300_K_per_cm3": 5e+19, "valence_top_at": "near k = (0, 0.07, 0)", "distance_to_the_next_valence_band_eV": 0.0}, "ground_state": {"method": "r²SCAN", "program": "dft", "energy_above_hull_meV_per_atom": 24, "magnetic_order": "none"}, "notes_on_the_results": {"notes": ["The gap of these bands, 0.23 eV, is well under HSE06's with spin–orbit coupling, 0.94, so a light band's mass is probably too light."], "on_the_method": {"known_error": "These bands' gap is far from HSE06's, which our tests don't cover, and a light band's mass can then be off by a factor of two or more."}}, "run_times": {"this_property": ["r²SCAN single point with band energies, 2 runs (8 atoms, 128 k-points): 10 s (bands at 1 k-point) and 18 s (bands at 95 k-points) on 4 vCPUs (AMD EPYC).", "r²SCAN single point with band energies, 4 runs (8 atoms, 128 k-points): from 13 s (bands at 250 k-points) to 26 s (bands at 320 k-points) on 16 vCPUs, summing to 68 s.", "BoltzTraP2, band interpolation and Boltzmann transport (8 atoms, 4 bands, 595 irreducible k-points): 9 s on 4 vCPUs (AMD EPYC).", "Together these used 21 vCPU-minutes."]}}